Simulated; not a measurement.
{"step": "CN* → C* + N*", "face": "Rh(100)", "about": "Part of a network of reactions for the thermal atomic layer deposition of Rh on itself. The slab was cut from the crystal at rev-vdW-DF2's lattice (a = 3.811 Å), and is 7.6 Å thick, with its lowest 60% of atoms held. In rev-vdW-DF2 its surface energy is 14% above that of the lowest face that was tried, (111). In rev-vdW-DF2's tests of this slab with Cl, CO and an adatom, a finer k-mesh than the energies' moved an energy of adsorption by up to 0.01 eV (0.6%), a wider cell (where the site was the same) by 0.007 eV (0.4%), and more held layers by 0.02 eV (1.1%), where the percentages are of those energies' mean size.", "method": "Plane-wave PAW DFT in our DFT code. rev-vdW-DF2 made the structures and vibrations, from starts that learned potentials proposed, and r²SCAN+rVV10, optB88-vdW and RPBE are single points on those structures. optB88-vdW is close kin to rev-vdW-DF2, so their agreement shows little, and RPBE has no dispersion, so it binds large fragments too weakly. A star marks what is adsorbed. Each fragment is alone in its cell on a clean face, where a film that grows is crowded and rough. Energies are electronic, with no zero-point energy unless they say so. The slab is Rh80, with its lowest 48 atoms held, in a cell of 1.16 nm² by 22.5 Å, with a dipole correction. Its k-mesh is 2×2 shifted for structures and 3×3 for energies, which are extrapolated from a Gaussian smearing of 0.2 eV. Each energy had a search for lower electronic states. rev-vdW-DF2's also tested for a magnet, and the other methods have spin only where it found one. Wavenumbers are with the slab held still, so by the reduced mass the stretch of a bond to one of its atoms is too low, by up to about half where that atom is much the lighter. Reactants and products are each at their lowest found, and apart, from runs that aren't among those timed here. Atoms count as bonded within 1.22 times the sum of their covalent radii plus 0.1 Å, and hollows of different stacking aren't told apart.", "search": "The learned potential PET-MAD began 18 scans and 40 guesses with the bonds half made, and refined the lowest, which it also tried at 24 other places. Another learned potential climbed from 32 copies of the lowest tops. DFT tried 2 of the lowest paths, and a lower one may exist. Moves between sites and conformers are taken to be faster than the step. One calculator jumped between all these structures, which is the likely cause of any warning on its trajectory's energy.", "known_errors": ["Against 15 barriers of small molecules on Ru, Rh, Ir and NiAl, derived from measurements (three are those of functionals that match molecular beams, one of them RPBE), the mean absolute error was 0.41 eV (46% of the mean size) in rev-vdW-DF2, 0.50 (55%) in r²SCAN+rVV10, 0.35 (39%) in optB88-vdW and 0.16 (18%) in RPBE. On average rev-vdW-DF2 put the 7 from the gas 0.56 eV (77%) too low, the 5 splittings on the surface 0.29 eV (31%) too low and the 3 recombinations 0.28 eV (22%) too high. In rev-vdW-DF2, 29 differences between them of over 0.2 eV (0.87 on average) were 58% off, and 86% had the right sign. So rev-vdW-DF2 missed our pass mark (0.2 eV and 25%, with differences under 50% off and 85% right in sign). RPBE met it. Trends between faces are barely tested. No measured case had a halogen, a precursor or a large ligand, or was on Mo or a silicide.", "A random 162 steps were searched again on PET-MAD alone, about three times as hard and from another seed. In rev-vdW-DF2 its top was over 0.1 eV lower (about 14% of a typical barrier) in 24, and that much higher in 11. Only 10 of the lower ones were converged saddles that lead to the products, and those were at most 0.5 eV lower.", "As a test of the program alone, VASP made r²SCAN+rVV10 single points on the same structures for 1099 steps of smaller fragments without spin. Its barriers differed from our DFT code's by a mean 0.004 eV (0.6% of their mean size), and by at most 0.03."], "outcome": "The top is a saddle that was converged on DFT's forces, with a negative curvature along its mode. DFT relaxations from its two sides gave the structures before and after it. Those could stop at 0.05 eV/Å, so either may be a shelf and no true minimum.", "top_above_the_reactants_eV": {"rev-vdW-DF2": 1.65, "r²SCAN+rVV10": 1.72, "optB88-vdW": 1.76, "RPBE": 1.72, "range": "0.11 eV, 6% of their mean size (0.11 eV without RPBE)"}, "reaction_energy_eV": {"rev-vdW-DF2": -0.56, "r²SCAN+rVV10": -0.61, "optB88-vdW": -0.42, "RPBE": -0.42, "range": "0.19 eV, 38% of their mean size (0.19 eV without RPBE)", "signs": "agree"}, "rates": {"about": "By transition-state theory, at kT/h over the highest in free energy of the top and the two sides, with no tunnelling, diffusion or count of equivalent paths. Where two fragments meet, a constant is per site, and is to be multiplied by both coverages. The adsorbate's atoms vibrate harmonically on a rigid slab, with imaginary modes and those under 50 cm⁻¹ raised to that, which understates the entropy of what is loosely bound.", "°C": [200, 300, 400], "forward": {"rev-vdW-DF2_zero_point_change_to_the_top_eV": -0.05, "rev-vdW-DF2_prefactor_over_the_top_at_300_°C_per_s": "4.2e+12", "log10_rate_constant_per_s": {"rev-vdW-DF2": [-4.5, -1.5, 0.6], "r²SCAN+rVV10": [-5.3, -2.1, 0.1], "optB88-vdW": [-5.7, -2.5, -0.2], "RPBE": [-5.2, -2.1, 0.1], "range": [1.2, 1.0, 0.8], "range_without_RPBE": [1.2, 1.0, 0.8]}}, "backward": {"rev-vdW-DF2_zero_point_change_to_the_top_eV": -0.01, "rev-vdW-DF2_prefactor_over_the_top_at_300_°C_per_s": "4.9e+12", "log10_rate_constant_per_s": {"rev-vdW-DF2": [-10.8, -6.7, -3.8], "r²SCAN+rVV10": [-12.1, -7.8, -4.7], "optB88-vdW": [-10.5, -6.5, -3.6], "RPBE": [-10.1, -6.1, -3.3], "range": [2.0, 1.7, 1.4], "range_without_RPBE": [1.6, 1.3, 1.1]}}}, "in_rev-vdW-DF2": {"apart": {"CN*": "C to 4 Rh; N to 2 Rh", "C*": "C to 5 Rh", "N*": "N to 4 Rh"}, "along_the_path": {"before": {"eV_against_the_top_on_the_structures_mesh": -1.6, "parting_C1–N2_Å": 1.27, "bonded": "C to 4 Rh; N to 2 Rh"}, "top": {"eV_against_the_top_on_the_structures_mesh": 0.0, "parting_C1–N2_Å": 1.87, "bonded": "C to 5 Rh; N to 2 Rh"}, "after": {"eV_against_the_top_on_the_structures_mesh": -1.98, "parting_C1–N2_Å": 3.04, "bonded": "C to 5 Rh; N to 4 Rh"}}, "at_the_top": {"bonds_to_the_slab_Å": {"C1–Rh(s)": [1.95, 1.95, 2.05, 2.14, 2.14], "N2–Rh(s)": [1.88, 1.88]}, "own_bonds_Å": {"C1–N2": 1.87}, "bader_charge_e": -0.95, "bader_charges_e": {"C1": -0.4, "N2": -0.55}, "work_function_eV": {"clean": 5.37, "with_it": 5.51}, "d_band_centre_of_the_bonded_atoms_when_clean_eV": -1.82, "largest_move_of_a_slab_atom_Å": 0.23, "wavenumbers_cm-1": "384i 298 451 451 551 558", "structure_Å": "C1 0.00 0.00 0.21; N2 1.49 0.00 1.35; Rh(s) 0.15 0.00 -1.83; Rh(s) -1.31 -1.44 0.13; Rh(s) -1.31 1.44 0.13; Rh(s) 1.55 -1.47 0.18; Rh(s) 1.55 1.47 0.18"}}, "run_times": ["a search for a fragment's poses with the learned potential PET-MAD (82 atoms): 172 s on 16 vCPUs (AMD EPYC).", "a search for a step's saddles with the learned potential PET-MAD (82 atoms): 1,344 s on 16 vCPUs (AMD EPYC).", "rev-vdW-DF2 search for a saddle and its ends in our DFT code, with the learned potential PET-MAD choosing the steps (82 atoms): 759 s on 16 vCPUs (AMD EPYC).", "rev-vdW-DF2 relaxation of a slab in our DFT code (80 atoms): 67 s on 16 vCPUs (Intel Xeon).", "rev-vdW-DF2 single point on a slab in our DFT code, with a search for lower electronic states, 3 runs (80 to 82 atoms): 26 to 730 s each on 16 vCPUs (AMD EPYC, Intel Xeon).", "r²SCAN+rVV10 single point on a slab in our DFT code, with a search for lower electronic states, 2 runs (80 to 82 atoms): 309 to 392 s each on 16 vCPUs (Intel Xeon).", "optB88-vdW single point on a slab in our DFT code, with a search for lower electronic states, 2 runs (80 to 82 atoms): 57 to 98 s each on 16 vCPUs (AMD EPYC, Intel Xeon).", "RPBE single point on a slab in our DFT code, with a search for lower electronic states, 2 runs (80 to 82 atoms): 41 to 99 s each on 16 vCPUs (Intel Xeon).", "searches for saddles and their ends with a learned potential, and not DFT (82 atoms): 6 s on one shared H100.", "rev-vdW-DF2 force constants of an adsorbate by finite differences in our DFT code (82 atoms): 628 s on 16 vCPUs (Intel Xeon)."]}